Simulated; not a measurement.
{"formula": "TlCoScCl6", "space_group": "C2", "property": "relaxed structure and formation energy", "method": {"name": "r²SCAN+U+rVV10 (U = 2.3 eV on Co)", "program": "our DFT code", "known_error": "On oxides and halides with a U in our tests, it missed measured formation enthalpies by 0.03 eV per atom and volumes by 2% on average. Its competing phases and elements may have used any of our builds. Put on one zero, their energies agreed within 0.13 meV per atom in nine of ten, but about one magnetic run in fifty ended in another state."}, "notes": ["A learned potential took the relaxation's first steps, and DFT finished it. No distortion of lower symmetry was looked for, except any that an order of spins or orbitals brings, so the crystal may be unstable against one.", "The values with spin–orbit coupling rest on a further run, with no atom moved and the spins started along c. All the others leave it out. In our tests on six compounds, our DFT code and VASP differed by 0.01 eV per atom on average in the coupling's effect on the formation energy.", "The hull is built from a list of measured and predicted phases of these elements, in the same method. Most of those were relaxed by a learned potential and then loosely by DFT, which in a few left the potential's cell as it was.", "The energies of the metals with a U, and of O₂, F₂ and Cl₂, each have a shift that is fitted to measured formation enthalpies.", "A label such as Cl1 counts that element's sites, in the structure's order.", "The crystal's structure is within 0.1 Å of space group P312.", "Our list of phases has no other structure of this formula, so none was compared.", "Its gap is called direct or indirect in the zone of the magnetic cell, which is twice as large as the crystal's primitive cell and folds its bands.", "In our tests on five chlorides and bromides, the gap in r²SCAN with a U was up to 1.5 eV too narrow.", "r²SCAN+U+rVV10 can choose the wrong magnetic order, or give one to a crystal that really has none.", "With a U, an order of the d orbitals can distort a crystal far more than it really does."], "caution": "Some of these results are doubtful; see the notes after them.", "structure": {"cell": {"a": 6.399, "b": 11.118, "c": 6.928, "beta": 90.18}, "sites": [["Tl", "2a", 0, 0, 0], ["Co", "2b", 0, 0.6665, 0.5], ["Sc", "2b", 0, 0.3336, 0.5], ["Cl", "4c", 0.1225, 0.502, 0.7077], ["Cl", "4c", 0.1819, 0.8132, 0.7036], ["Cl", "4c", 0.1892, 0.1849, 0.7051]], "relaxed_in": "r²SCAN+U+rVV10 (U = 2.3 eV on Co)", "before_relaxation": {"source": "a calculated one from the Alexandria database", "space_group": "P312", "cell": {"a": 6.469, "c": 7.153}, "sites": [["Tl", "1a", 0, 0, 0], ["Co", "1d", "1/3", "2/3", 0.5], ["Sc", "1f", "2/3", "1/3", 0.5], ["Cl", "6l", 0.0061, 0.3791, 0.6989]]}}, "values": {"formation_energy_eV_per_atom": -1.677, "energy_above_hull_meV_per_atom": 29, "band_gap_eV": 3.0, "gap_is_direct": false, "least_direct_gap_eV": 3.02, "density_g_per_cm3": 3.51, "volume_Å3_per_atom": 27.38, "magnetic_order": "antiferromagnetic", "kind_of_order_is_decided_in_this_method": false, "net_moment_μB_per_formula_unit": 0.0, "formation_energy_with_spin_orbit_eV_per_atom": -1.656, "band_gap_with_spin_orbit_eV": 2.98, "dimensions_of_bonding": 3, "is_polar": false, "nearest_neighbours_Å": {"Co–Cl": 2.45, "Sc–Cl": 2.49, "Tl–Cl": 3.14}, "neighbours": {"Tl": "6 Cl (2 at 3.14 and 4 at 3.15 Å) [TlCl₆ octahedron, angles 82 to 98°]", "Co": "6 Cl (4 at 2.45 and 2 at 2.46 Å) [CoCl₆ octahedron, angles 84 to 98°]", "Sc": "6 Cl at 2.49 Å [ScCl₆ octahedron, angles 82 to 98°]", "Cl1": "1 Co at 2.45 Å, 1 Sc at 2.49 Å (Co–Cl–Sc 97°) and 1 Tl at 3.15 Å", "Cl2": "1 Co at 2.45 Å, 1 Sc at 2.49 Å (Co–Cl–Sc 97°) and 1 Tl at 3.15 Å", "Cl3": "1 Co at 2.46 Å, 1 Sc at 2.49 Å (Co–Cl–Sc 97°) and 1 Tl at 3.14 Å"}, "shortest_distances_of_other_pairs_Å": {"Co–Sc": 3.7}, "lowest_mixture_of_other_formulas": [{"formula": "Tl3ScCl6", "space_group": "P4_2/m", "share_of_atoms": 0.37, "formation_energy_eV_per_atom": -1.712, "structure_is_by_analogy": true}, {"formula": "CoCl2", "space_group": "R-3m", "share_of_atoms": 0.333, "formation_energy_eV_per_atom": -1.06, "structure_is_from": "the Materials Project"}, {"formula": "ScCl3", "space_group": "R-3", "share_of_atoms": 0.296, "formation_energy_eV_per_atom": -2.426, "structure_is_from": "the Materials Project"}], "energy_above_that_mixture_meV_per_atom": 29}, "notes_on_the_results": {"notes": ["The lowest orders that were compared lie within 1 meV per magnetic atom of each other, so in this method the crystal would order only below about 10 K, if at all, unless other pairs of spins couple more strongly.", "The crystal's relaxation began in space group P312 with 9 atoms in the primitive cell, and didn't keep that symmetry.", "Through its 6 Cl, Tl shares corners with 6 Co and 6 Sc. Through its 6 Cl, Co shares edges with 3 Sc, and corners with 6 Tl. Through its 6 Cl, Sc shares edges with 3 Co, and corners with 6 Tl.", "The formation energy is relative to hcp Tl, Co's fitted energy, hcp Sc (ferromagnetic in r²SCAN+rVV10, unlike the real metal; the moments lower that metal by about 40 meV per Sc atom) and Cl₂'s fitted energy.", "The magnetic order is undecided, since the lowest states are too close to rank with confidence.", "The gap depends on the order: in r²SCAN+U+rVV10 and on the same k-points, another state, with a net moment of 3.0 μB per formula unit, has a gap that is 0.22 eV narrower.", "Occupations of the d shells' natural orbitals, out of 1 for each spin, with U = 2.3 eV on Co: Co, majority 1.00 × 5 and minority 0.99 × 2, 0.13 × 2, 0.04.", "The electrons with a U may settle in several states, and this is the lowest that a search found in this cell. The orbitals with a U have less symmetry than the starting structure, and the atoms were free to follow."]}, "run_times": {"relaxation_and_ground_state": ["The learned potential PET-OMat, first guess at the structure, which DFT may not use (9 atoms): 7 s on 4 vCPUs (AMD EPYC).", "Our DFT code, r²SCAN+U+rVV10 single point (9 atoms, 4×4×4 k-mesh, spin-polarised): 96 s on 4 vCPUs (Intel Xeon).", "Our DFT code, r²SCAN+U+rVV10 search for the lowest filling of the orbitals, 3 runs (spin-polarised, light settings): from 44 s (18 atoms, 9 k-points) to 4.9 min (9 atoms, 12 k-points) on 4 vCPUs (Intel Xeon), summing to 10 min.", "Our DFT code, r²SCAN+U+rVV10 single point, 19 runs: from 13 s (9 atoms, 3×3×3 k-mesh, spin-polarised, light settings) to 62 s (9 atoms, 4×4×4 k-mesh, spin-polarised) on 4 vCPUs (Intel Xeon), summing to 9.2 min.", "Our DFT code, r²SCAN+U+rVV10 single point, 3 runs (18 atoms, spin-polarised, light settings): from 7 s (18 k-points) to 16 s (20 k-points) on 16 vCPUs, summing to 32 s.", "Our DFT code, r²SCAN+U+rVV10 relaxation, 6 runs (spin-polarised): from 14 s (9 atoms, 36 k-points, 7 steps) to 43 s (9 atoms, 4×4×4 k-mesh, 7 steps) on 16 vCPUs (Intel Xeon), summing to 2.7 min.", "Our DFT code, r²SCAN+U+rVV10 single point with band energies, 3 runs (18 atoms, spin-polarised): from 15 s (18 k-points, bands at 10 k-points) to 68 s (80 k-points, bands at 17 k-points) on 16 vCPUs (Intel Xeon), summing to 2.4 min.", "Our DFT code, r²SCAN+U+rVV10+SOC single point with band energies (18 atoms, 18 k-points, bands at 10 k-points): 28 s on 16 vCPUs (Intel Xeon).", "Together these used 3.0 vCPU-hours."]}}